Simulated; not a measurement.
{"formula": "FrCuAmS3", "space_group": "Cmcm", "property": "altermagnetism and spin splitting", "method": {"name": "r²SCAN+rVV10", "program": "dft", "known_error": "Its classing of a given order agreed with a second analysis for all 137 antiferromagnets in our tests, so it is as sure as the calculated order and structure."}, "notes": ["These values belong to the calculated collinear order, which may well not be the real one, and another order would have others.", "The values leave out spin–orbit coupling.", "The remaining notes are on the crystal's structure and ground state.", "Nearly all the compounds of Am and Fr from which the hull is built are copies of like elements' compounds, so a missing competing phase is likelier than usual.", "A partly filled 5f shell has several states in r²SCAN, and a calculation can end in one that is up to 0.1 eV per atom above the lowest, with another gap and another ranking of the magnetic orders. In our tests against measurement, r²SCAN bound trivalent americium too weakly, by about 0.8 eV for each Am atom, and tetravalent by 0.4. So it can make americium divalent where it really isn't.", "The moments on americium are the spins alone, without the orbital moment. In trivalent americium, the usual kind, the orbital moment cancels the spin, so americium may really have no moment.", "r²SCAN puts the filled 5f levels of americium too high and the empty ones too low, which can close a gap.", "r²SCAN+rVV10 can give a metal moments that are too large, or that the real one lacks, and can choose the wrong order."], "caution": "The crystal's structure or ground state is in some doubt; see the notes after the results.", "values": {"is_altermagnet": false, "largest_spin_moment_within_a_sphere_μB": 5.57, "best_other_order_less_best_altermagnet_meV_per_magnetic_atom": -138}, "structure": {"cell": {"a": 3.993, "b": 15.435, "c": 10.372}, "sites": [["Fr", "4c", 0, 0.2624, 0.25], ["Cu", "4c", 0, 0.539, 0.25], ["Am", "4a", 0, 0, 0], ["S", "4c", 0, 0.9533, 0.25], ["S", "8f", 0, 0.3872, 0.5609]], "relaxed_in": "r²SCAN+rVV10", "starting_structure": "a guess, made by putting other elements into another crystal's structure, with its cell estimated from like compounds, by learned potentials and a fit to DFT's volumes"}, "ground_state": {"method": "r²SCAN+rVV10", "program": "dft", "energy_above_hull_meV_per_atom": 0, "magnetic_order": "antiferromagnetic", "kind_of_order_is_decided_in_this_method": false}, "notes_on_the_results": {"notes": ["In the calculated order, spins are parallel out to 6.55 Å, and opposed in 2/3 of the Am–Am pairs at 7.98 Å and in 2/3 at 9.51 Å. The real crystal's pattern can be another.", "It isn't an altermagnet, since a translation takes one spin's atoms to the other's, which makes the two spins' bands the same at every k-point. Of the orders that were searched, the best altermagnet lies 138 meV per Am higher. That compares the best order of each sort on the structure and k-points of the search's rougher runs, and so leaves out what each gains by relaxing.", "The remaining notes are on the crystal's structure and ground state.", "The magnetic order is undecided, since the lowest states are too close to rank with confidence."]}}